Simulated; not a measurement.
{"formula": "BaBeS2", "space_group": "Ama2", "property": "band gap", "method": {"name": "HSE06, without phonons or spin–orbit coupling, but for the values that name the coupling", "program": "dft", "known_error": "In our tests on 150 semiconductors to which it gave 1 to 4 eV, HSE06 missed the measured gap by 0.3 eV on average, and was up to about 1 eV too narrow in ionic ones."}, "notes": ["HSE06's band edges were sought on its k-mesh, at points where the ground state's bands lie at or near their edges, and where its own levels pointed to a narrower gap. So a place that symmetry doesn't fix is usually taken from those bands, and is only rough.", "Coordinates of k are in the reciprocal axes of the conventional cell."], "values": {"band_gap_eV": 3.77, "gap_type": "indirect", "valence_top_at": "Γ", "conduction_bottom_at": "near k = (0.37, 0, 0.04)", "least_direct_gap_eV": 3.91, "least_direct_gap_at": "near k = (0.33, 0, 0)", "band_gap_with_spin_orbit_eV": 3.76}, "structure": {"cell": {"a": 5.321, "b": 11.448, "c": 6.42}, "sites": [["Ba", "4b", 0.25, 0.1932, 0], ["Be", "4a", 0, 0, 0.3698], ["S", "4b", 0.25, 0.1133, 0.5291], ["S", "4b", 0.25, 0.4087, 0.6698]], "relaxed_in": "r²SCAN", "starting_structure": "a calculated one from the Alexandria database"}, "ground_state": {"method": "r²SCAN", "program": "dft", "energy_above_hull_meV_per_atom": 80, "band_gap_eV": 3.21, "magnetic_order": "none"}, "notes_on_the_results": {"notes": ["The gap with spin–orbit coupling is HSE06's, less the 0.01 eV that the coupling takes from the gap in r²SCAN on this structure."]}, "run_times": {"this_property": ["HSE06 single point with band energies (8 atoms, 36 k-points, bands at 5 k-points): 64 s on 16 vCPUs (Intel Xeon).", "r²SCAN+SOC single point with band energies (8 atoms, 48 k-points, with a search for the band edges over many further k-points): 21 s on 16 vCPUs (Intel Xeon).", "Together these used 23 vCPU-minutes.", "Of these, the runs added for a study of the band edges with spin–orbit coupling (methods run: r²SCAN+SOC) used 5.6 vCPU-minutes.", "A calculation may also rest on runs that weren't added for it."]}}